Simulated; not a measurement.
{"material": "amorphous Si₀.₈La₀.₂O₁.₉ on monolayer MoTe₂", "family": "amorphous insulators on monolayer channels", "design": {"channel": "MoTe2", "host": "Si", "guest": "La", "share": 0.2, "nitrogen": 0}, "what": "one cell of amorphous Si₀.₈La₀.₂O₁.₉", "formula": "La8O76Si32", "method": "Quenched from the melt with the learned potential PET-MAD, which also gave the vibrations, and relaxed with its cell in r²SCAN (our DFT code). The gap with vibrations is from one snapshot, so its difference from the gap at rest is noisy. A gap is at Γ. It passes over one filled level for every 20 anions, and up to as many empty ones that are spread over fewer than ten atoms. The optical permittivity is from r²SCAN in VASP.", "check_against_measurements": {"summary": "This method failed its check, against 20 barriers for holes by photoemission on MoS₂ and WS₂ of one or more layers. A change of insulator was 1.31 eV off (root mean square), where 0.5 was allowed and predicting no change gives 1.28. The values were 1.0 eV off, and the worst, one each of TiO₂ and ZnO, 2.5 eV. Three changes of channel on silica were 0.95 eV off, against 0.57. Six conduction edges by internal photoemission were from 0.4 eV too low to 1.4 eV too high. These figures are from before hydrogen was tethered to the anions in the melt. The channel's gap, which the barrier for electrons subtracts, is unchecked, as are the density, the permittivity and the bonds.", "properties": {}}, "caveats": ["By our own rule, a cell is partly crystallised if its cations' strongest Bragg peak is over half a perfect crystal's. Glassy ones have 0.15 to 0.4 of it, and some lie between.", "The hybrid's gaps of these glasses can miss those of real films by about 2 eV either way. Silica's is 9.9 eV against a measured 8.9 (Afanas'ev and Stesmans, 2000)."], "quench_ps": 13.8, "partly_crystallised": false, "density_g_cm3": 3.17, "optical_permittivity_zz": 2.537, "gap_ev": {"r2scan": 5.115, "hse06": 6.105, "dielectric_dependent_pbe0": 8.253, "dielectric_dependent_pbe0_with_vibrations": 8.071}, "cations": {"La": {"anions_around": 6.75, "median_bond_angstrom": 2.561}, "Si": {"anions_around": 4.0, "median_bond_angstrom": 1.622}}, "largest_force_left_ev_angstrom": 0.042, "structure_from_learned_potential": {"lattice_angstrom": [[11.876, 0.0, 0.0], [0.0, 11.876, 0.0], [0.0, 0.0, 11.876]], "sites_fractional": [["O", 0.1333, 0.9, 0.7905], ["La", 0.1242, 0.0543, 0.382], ["O", 0.8929, 0.1517, 0.8826], ["O", 0.2734, 0.3622, 0.3971], ["Si", 0.1153, 0.3817, 0.768], ["O", 0.7999, 0.8273, 0.9815], ["Si", 0.8838, 0.4481, 0.1559], ["O", 0.1317, 0.2652, 0.7039], ["Si", 0.6621, 0.8647, 0.4891], ["O", 0.4437, 0.293, 0.5341], ["O", 0.6728, 0.9701, 0.5751], ["Si", 0.6808, 0.5843, 0.1796], ["O", 0.5641, 0.9743, 0.0493], ["Si", 0.3758, 0.0827, 0.2883], ["O", 0.5172, 0.867, 0.2414], ["O", 0.7691, 0.6787, 0.2273], ["Si", 0.4473, 0.8572, 0.817], ["Si", 0.5634, 0.2483, 0.5796], ["O", 0.6559, 0.2022, 0.4899], ["Si", 0.2579, 0.7977, 0.0546], ["O", 0.9928, 0.088, 0.6807], ["O", 0.214, 0.4316, 0.8445], ["O", 0.1905, 0.9119, 0.0853], ["O", 0.8836, 0.5354, 0.8064], ["O", 0.3928, 0.8184, 0.0714], ["Si", 0.9909, 0.8323, 0.423], ["O", 0.3855, 0.9532, 0.8895], ["O", 0.1229, 0.0827, 0.949], ["Si", 0.4283, 0.2697, 0.9069], ["O", 0.7213, 0.9011, 0.3721], ["O", 0.899, 0.6205, 0.6056], ["Si", 0.9433, 0.3511, 0.4937], ["O", 0.5327, 0.8324, 0.4606], ["O", 0.9552, 0.5574, 0.205], ["O", 0.455, 0.4851, 0.4273], ["O", 0.2247, 0.7157, 0.1598], ["O", 0.3561, 0.7527, 0.3473], ["Si", 0.8472, 0.7491, 0.6124], ["Si", 0.4653, 0.9202, 0.1253], ["O", 0.9504, 0.3383, 0.1936], ["O", 0.1882, 0.605, 0.3474], ["Si", 0.4458, 0.8548, 0.3578], ["Si", 0.7406, 0.2256, 0.3868], ["O", 0.564, 0.1917, 0.124], ["La", 0.2629, 0.0619, 0.7913], ["La", 0.944, 0.9597, 0.8055], ["Si", 0.4715, 0.4967, 0.2938], ["O", 0.7289, 0.757, 0.5423], ["O", 0.8823, 0.4504, 0.0157], ["O", 0.9774, 0.9421, 0.0174], ["O", 0.008, 0.3654, 0.8573], ["La", 0.0123, 0.2345, 0.0291], ["O", 0.8389, 0.313, 0.4165], ["O", 0.3024, 0.4706, 0.5875], ["Si", 0.7602, 0.1634, 0.864], ["La", 0.144, 0.4201, 0.2774], ["O", 0.1212, 0.8587, 0.4214], ["O", 0.0659, 0.5592, 0.945], ["O", 0.8143, 0.9523, 0.1755], ["O", 0.9413, 0.8275, 0.5511], ["La", 0.702, 0.6966, 0.8761], ["Si", 0.9252, 0.5084, 0.6764], ["O", 0.795, 0.1094, 0.3391], ["Si", 0.5829, 0.1074, 0.0211], ["Si", 0.5452, 0.2562, 0.2395], ["O", 0.5804, 0.5742, 0.2699], ["O", 0.4261, 0.3547, 0.011], ["O", 0.3114, 0.225, 0.8606], ["O", 0.7126, 0.1178, 0.9836], ["O", 0.3391, 0.8134, 0.7393], ["O", 0.6355, 0.6082, 0.0544], ["O", 0.6676, 0.283, 0.2898], ["O", 0.7218, 0.0689, 0.767], ["Si", 0.2831, 0.6642, 0.2712], ["Si", 0.6166, 0.0257, 0.6872], ["O", 0.016, 0.2334, 0.512], ["O", 0.9469, 0.7751, 0.1485], ["O", 0.159, 0.6913, 0.7156], ["O", 0.5395, 0.1353, 0.6571], ["O", 0.947, 0.718, 0.3614], ["Si", 0.8764, 0.8725, 0.0815], ["O", 0.9353, 0.9451, 0.3613], ["Si", 0.097, 0.0042, 0.0582], ["La", 0.1731, 0.6003, 0.5504], ["O", 0.5145, 0.7481, 0.8659], ["Si", 0.9588, 0.4848, 0.9104], ["O", 0.2884, 0.5583, 0.0067], ["Si", 0.2116, 0.7871, 0.7929], ["O", 0.2583, 0.1445, 0.2959], ["O", 0.6413, 0.5068, 0.8178], ["O", 0.0625, 0.4815, 0.6855], ["O", 0.883, 0.3967, 0.612], ["Si", 0.3648, 0.3987, 0.4906], ["O", 0.6282, 0.3495, 0.6451], ["O", 0.479, 0.1665, 0.3183], ["Si", 0.8119, 0.9787, 0.3088], ["O", 0.2282, 0.7579, 0.9285], ["O", 0.4816, 0.3757, 0.2319], ["O", 0.3886, 0.0266, 0.1637], ["O", 0.5079, 0.1565, 0.9198], ["Si", 0.6243, 0.3783, 0.7787], ["O", 0.8302, 0.7905, 0.7392], ["O", 0.1823, 0.0988, 0.569], ["La", 0.4657, 0.5306, 0.9574], ["O", 0.3656, 0.5597, 0.2323], ["O", 0.0632, 0.0852, 0.1618], ["Si", 0.1843, 0.4847, 0.9718], ["O", 0.7139, 0.2891, 0.8366], ["O", 0.0261, 0.4437, 0.442], ["O", 0.7535, 0.4672, 0.1854], ["Si", 0.9053, 0.6816, 0.2371], ["O", 0.4939, 0.3505, 0.813], ["O", 0.1438, 0.3891, 0.0614], ["Si", 0.0783, 0.1692, 0.6181], ["O", 0.3774, 0.9738, 0.3765], ["O", 0.5433, 0.9253, 0.7407]]}, "structure_after_r2scan": {"lattice_angstrom": [[12.088, 0.225, -0.149], [0.225, 11.767, -0.183], [-0.149, -0.183, 11.89]], "sites_fractional": [["O", 0.1235, 0.8785, 0.7936], ["La", 0.1396, 0.0179, 0.3557], ["O", 0.8884, 0.1439, 0.8775], ["O", 0.296, 0.3636, 0.3839], ["Si", 0.1122, 0.3789, 0.7592], ["O", 0.7982, 0.8028, 0.0068], ["Si", 0.8942, 0.447, 0.1559], ["O", 0.1345, 0.2694, 0.6799], ["Si", 0.6551, 0.8725, 0.4836], ["O", 0.4592, 0.3045, 0.5287], ["O", 0.6626, 0.9751, 0.576], ["Si", 0.693, 0.5875, 0.191], ["O", 0.5647, 0.9721, 0.0517], ["Si", 0.3597, 0.1064, 0.2683], ["O", 0.5082, 0.8824, 0.237], ["O", 0.7813, 0.682, 0.2323], ["Si", 0.4422, 0.8749, 0.8172], ["Si", 0.5739, 0.2629, 0.5868], ["O", 0.674, 0.2194, 0.5056], ["Si", 0.2631, 0.7918, 0.0485], ["O", 0.0332, 0.0801, 0.6917], ["O", 0.2103, 0.4165, 0.8428], ["O", 0.1862, 0.9038, 0.0796], ["O", 0.8826, 0.5365, 0.8079], ["O", 0.3922, 0.8215, 0.0684], ["Si", 0.982, 0.8315, 0.4448], ["O", 0.3772, 0.9645, 0.8983], ["O", 0.1082, 0.0682, 0.9443], ["Si", 0.4247, 0.2492, 0.9015], ["O", 0.7216, 0.9081, 0.3741], ["O", 0.8929, 0.6294, 0.6101], ["Si", 0.938, 0.3522, 0.4899], ["O", 0.5258, 0.8518, 0.4506], ["O", 0.9641, 0.5543, 0.2104], ["O", 0.4667, 0.4908, 0.4225], ["O", 0.2333, 0.7124, 0.152], ["O", 0.3448, 0.7761, 0.3407], ["Si", 0.8296, 0.7553, 0.6185], ["Si", 0.4589, 0.9293, 0.1166], ["O", 0.9585, 0.3325, 0.1905], ["O", 0.212, 0.5942, 0.334], ["Si", 0.4367, 0.8738, 0.3487], ["Si", 0.741, 0.2358, 0.3922], ["O", 0.5795, 0.1941, 0.1223], ["La", 0.241, 0.0481, 0.7845], ["La", 0.9443, 0.9552, 0.7964], ["Si", 0.4949, 0.5123, 0.2957], ["O", 0.7183, 0.7606, 0.5376], ["O", 0.8928, 0.4465, 0.015], ["O", 0.9707, 0.9247, 0.0136], ["O", 0.0079, 0.3593, 0.8468], ["La", 0.0086, 0.2297, 0.0221], ["O", 0.8352, 0.3286, 0.4043], ["O", 0.3102, 0.4822, 0.5735], ["Si", 0.7563, 0.1542, 0.8686], ["La", 0.153, 0.3934, 0.2743], ["O", 0.1121, 0.8392, 0.4516], ["O", 0.0681, 0.5513, 0.9451], ["O", 0.8216, 0.9538, 0.1833], ["O", 0.9209, 0.8389, 0.5666], ["La", 0.6881, 0.6948, 0.8923], ["Si", 0.9232, 0.5157, 0.6767], ["O", 0.793, 0.1152, 0.3441], ["Si", 0.5909, 0.1014, 0.0211], ["Si", 0.5433, 0.2663, 0.2311], ["O", 0.6097, 0.576, 0.2941], ["O", 0.3992, 0.3154, 0.0179], ["O", 0.3237, 0.2058, 0.8275], ["O", 0.7189, 0.1026, 0.9864], ["O", 0.3327, 0.8316, 0.7392], ["O", 0.6292, 0.6105, 0.0744], ["O", 0.6529, 0.2877, 0.3043], ["O", 0.717, 0.0615, 0.7695], ["Si", 0.2943, 0.6683, 0.2654], ["Si", 0.6084, 0.0329, 0.6884], ["O", 0.9825, 0.2237, 0.5208], ["O", 0.9587, 0.7771, 0.1692], ["O", 0.1828, 0.6767, 0.7063], ["O", 0.5467, 0.1528, 0.6594], ["O", 0.9463, 0.7133, 0.379], ["Si", 0.8799, 0.8635, 0.0924], ["O", 0.9355, 0.9443, 0.3746], ["Si", 0.0858, 0.9908, 0.0517], ["La", 0.1659, 0.5967, 0.5358], ["O", 0.5181, 0.7709, 0.8625], ["Si", 0.9613, 0.4809, 0.9078], ["O", 0.2874, 0.5382, 0.014], ["Si", 0.2183, 0.7769, 0.7892], ["O", 0.2379, 0.1609, 0.2761], ["O", 0.634, 0.5026, 0.855], ["O", 0.0584, 0.4867, 0.6864], ["O", 0.8796, 0.4085, 0.6047], ["Si", 0.3784, 0.4079, 0.482], ["O", 0.6228, 0.3649, 0.6661], ["O", 0.4576, 0.1928, 0.2976], ["Si", 0.8137, 0.9819, 0.3167], ["O", 0.2429, 0.7444, 0.9219], ["O", 0.4994, 0.3982, 0.21], ["O", 0.3811, 0.0416, 0.147], ["O", 0.5185, 0.1456, 0.9156], ["Si", 0.619, 0.378, 0.8017], ["O", 0.8102, 0.7949, 0.7461], ["O", 0.1681, 0.101, 0.5271], ["La", 0.4663, 0.4925, 0.0066], ["O", 0.4025, 0.5889, 0.2269], ["O", 0.0545, 0.0728, 0.1575], ["Si", 0.1843, 0.4702, 0.9712], ["O", 0.7087, 0.2829, 0.8519], ["O", 0.0341, 0.4267, 0.4418], ["O", 0.7661, 0.4667, 0.1842], ["Si", 0.9143, 0.6808, 0.2487], ["O", 0.4937, 0.3489, 0.8383], ["O", 0.143, 0.3757, 0.057], ["Si", 0.0766, 0.1662, 0.6026], ["O", 0.3639, 0.9969, 0.3587], ["O", 0.5215, 0.9472, 0.7345]]}, "run_times": ["r²SCAN and HSE06 on the channel in our DFT code, 2 runs (3 to 12 atoms): 17 to 235 s each on 16 vCPUs (AMD EPYC, Intel Xeon).", "melt, quench and vibrations of the glass with PET-MAD, 6 runs (116 atoms): 2,178 to 2,872 s each on 4 vCPUs (AMD EPYC).", "r²SCAN relaxation of the glass in our DFT code, 6 runs (116 atoms): 149 to 492 s each on 16 vCPUs (AMD EPYC).", "levels of the glass in our DFT code, once with HSE06 and twice with dielectric-dependent PBE0, 6 runs (116 atoms): 288 to 485 s each on 16 vCPUs (AMD EPYC, Intel Xeon).", "melt and quench of the film with PET-MAD, 16 runs (157 atoms): 2,256 to 3,420 s each on 4 vCPUs (AMD EPYC).", "relaxation of the sheet on the film with PET-MAD and D3, 16 runs (193 atoms): 603 to 2,028 s each on 4 vCPUs (AMD EPYC).", "r²SCAN+rVV10 relaxation of the stack in our DFT code, 16 runs (193 atoms): 109 to 345 s each on 16 vCPUs (AMD EPYC, Intel Xeon)."]}